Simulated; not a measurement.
{"step": "CH4* → CH3* + H*", "covered_by": "CH*, 14 in the cell, or 13.8 a nm²", "face": "Ru(0001)", "about": "Part of a network of reactions for the thermal atomic layer deposition of Ru on itself. The slab was cut from the crystal at rev-vdW-DF2's lattice (a = 2.711, c = 4.276 Å), and is 6.4 Å thick, with its lowest 50% of atoms held. In rev-vdW-DF2's tests of this slab with Cl, CO and an adatom, a finer k-mesh than the energies' moved an energy of adsorption by up to 0.01 eV (0.5%), a wider cell (where the site was the same) by 0.01 eV (0.6%), and more held layers by 0.07 eV (3.3%), where the percentages are of those energies' mean size.", "method": "Plane-wave PAW DFT in our DFT code. rev-vdW-DF2 made the structures and vibrations, from starts that learned potentials proposed, and r²SCAN+rVV10, optB88-vdW and RPBE are single points on those structures. optB88-vdW is close kin to rev-vdW-DF2, so their agreement shows little. RPBE has no dispersion, so it binds large fragments too weakly, to the slab and to each other. A star marks what is adsorbed. Energies are electronic, with no zero-point energy unless they say so. PET-MAD ran with D3 dispersion. The slab is Ru64, with its lowest 32 atoms held, in a cell of 1.02 nm² by 25 Å, with a dipole correction. Its k-mesh is 2×2 shifted for structures and 3×3 shifted for energies, which are extrapolated from a Gaussian smearing of 0.2 eV. Each energy had a search for lower electronic states. rev-vdW-DF2's also tested for a magnet, and the other methods have spin only where it found one. In a bond or a structure the slab's atoms are marked (s) and the layer's (l), and z is from the slab's highest atom under the layer alone. Atoms count as bonded within 1.22 times the sum of their covalent radii plus 0.1 Å, and hollows of different stacking aren't told apart. Wavenumbers are with the slab held still, so by the reduced mass the stretch of a bond to one of its atoms is too low, by up to about half where that atom is much the lighter. The layer is held still too, so the stretch of a heavy atom's bond to one of its light atoms can be several times too low. The layer's copies are spectators, and whatever the equation names is added to them. Every structure has that same count, which stay whole on the slab but are arranged anew, and its energy is taken against the layer alone, as its own search arranged it, which needn't be the lowest way. What is added can squeeze the spectators into the rest of a small cell, which can cost more than on a wide face at this coverage. Only a metal atom that is added, bare or in a complex, may bond to spectators, and not if one of its ligands is their like. Any other bond to one counts as another species, and so as another step. Whether such a layer would form, or last at a process's temperature, isn't tested here. Each reactant and product is at its lowest found, in a cell of its own with the whole layer.", "the_layer_alone_in_rev-vdW-DF2": {"copies_by_their_bonds": {"C to 3 Ru": 14}}, "search": "The learned potential PET-MAD began 18 scans and 40 guesses with the bonds half made, tried tops in 112 further arrangements of the spectators, and refined the lowest. DFT tried 2 of its lowest paths, and a lower one may exist. Moves between sites, of the spectators too, are taken to be faster than the step.", "known_errors": ["Against 15 barriers of small molecules on Ru, Rh, Ir and NiAl, derived from measurements (three are those of functionals that match molecular beams, one of them RPBE), the mean absolute error was 0.41 eV (46% of the mean size) in rev-vdW-DF2, 0.50 (55%) in r²SCAN+rVV10, 0.35 (39%) in optB88-vdW and 0.16 (18%) in RPBE. On average rev-vdW-DF2 put the 7 from the gas 0.56 eV (77%) too low, the 5 splittings on the surface 0.29 eV (31%) too low and the 3 recombinations 0.28 eV (22%) too high. In rev-vdW-DF2, 29 differences between them of over 0.2 eV (0.87 on average) were 58% off, and 86% had the right sign. So rev-vdW-DF2 missed our pass mark (0.2 eV and 25%, with differences under 50% off and 85% right in sign). RPBE met it. Trends between faces are barely tested. No measured case had a halogen, a precursor or a large ligand, or was on Mo or a silicide.", "That check is of clean faces. Among spectators only two values were checked, water's binding among O on Ru and CO's barrier to burning among O on Rh (with 0.44 of a layer, against the measured 0.5), and the mean absolute error was 0.18 eV (20% of the mean size) in rev-vdW-DF2, 0.33 (37%) in r²SCAN+rVV10, 0.18 (21%) in optB88-vdW and 0.27 (30%) in RPBE. These are too few for a pass.", "A lower arrangement may exist. A fragment that is no step's reactant has seldom had such a start.", "Of 161 random states and tops on covered faces, a search twice as long from another seed found one lower by over 0.1 eV for 29 (18%), by 1.12 eV at most, and only a higher one for 25. It found one for 1 of the 2 that had none.", "In 14 random cases with no spin in the narrower cells, VASP's r²SCAN+rVV10 gave the saddles' heights over their two ends within 0.008 eV of this program's on average (1.0% of their mean size), and 0.04 eV at worst."], "outcome": "The top is a saddle that was converged on DFT's forces, with a negative curvature along its mode. DFT relaxations from its two sides gave the structures before and after it. Those could stop at 0.05 eV/Å, so either may be a shelf and no true minimum.", "top_above_the_reactants_eV": {"covered": {"rev-vdW-DF2": 1.81, "r²SCAN+rVV10": 1.8, "optB88-vdW": 2.0, "RPBE": 2.49, "range": "0.69 eV, 34% of their mean size (0.20 eV without RPBE)"}, "clean": {"rev-vdW-DF2": 0.64, "r²SCAN+rVV10": 0.61, "optB88-vdW": 0.75, "RPBE": 0.97}}, "top_above_the_free_molecule_eV": {"covered": {"rev-vdW-DF2": 1.67, "r²SCAN+rVV10": 1.64, "optB88-vdW": 1.81, "RPBE": 2.58, "range": "0.94 eV, 49% of their mean size (0.17 eV without RPBE)", "signs": "agree"}, "clean": {"rev-vdW-DF2": 0.52, "r²SCAN+rVV10": 0.43, "optB88-vdW": 0.59, "RPBE": 1.08}}, "top_above_the_products_eV": {"covered": {"rev-vdW-DF2": 0.24, "r²SCAN+rVV10": 0.25, "optB88-vdW": 0.22, "RPBE": 0.13, "range": "0.12 eV, 57% of their mean size (0.03 eV without RPBE)"}, "clean": {"rev-vdW-DF2": 1.16, "r²SCAN+rVV10": 1.28, "optB88-vdW": 1.06, "RPBE": 0.96}}, "reaction_energy_eV": {"covered": {"rev-vdW-DF2": 1.58, "r²SCAN+rVV10": 1.55, "optB88-vdW": 1.78, "RPBE": 2.36, "range": "0.81 eV, 45% of their mean size (0.23 eV without RPBE)", "signs": "agree"}, "clean": {"rev-vdW-DF2": -0.52, "r²SCAN+rVV10": -0.67, "optB88-vdW": -0.31, "RPBE": 0.01}}, "rise_of_the_top_from_the_clean_face_eV": {"rev-vdW-DF2": 1.15, "r²SCAN+rVV10": 1.2, "optB88-vdW": 1.22, "RPBE": 1.5, "range": "0.35 eV, 28% of their mean size (0.07 eV without RPBE)", "signs": "agree"}, "rates": {"about": "By transition-state theory, at kT/h over the highest in free energy of the top and the two sides, with no tunnelling, diffusion or count of equivalent paths. Where two fragments meet, a constant is per site, and is to be multiplied by both coverages. The adsorbate's atoms vibrate harmonically on a rigid slab, with imaginary modes and those under 50 cm⁻¹ raised to that, which understates the entropy of what is loosely bound. They leave out the layer's own vibrations and the entropy of its arrangements.", "°C": [200, 300, 400], "forward": {"rev-vdW-DF2_zero_point_change_to_the_top_eV": -0.11, "rev-vdW-DF2_prefactor_over_the_top_at_300_°C_per_s": "1.7e+10", "log10_rate_constant_per_s": {"rev-vdW-DF2": [-7.9, -4.8, -2.6], "r²SCAN+rVV10": [-7.8, -4.7, -2.5], "optB88-vdW": [-9.9, -6.4, -4.0], "RPBE": [-15.1, -10.8, -7.7], "range": [7.3, 6.1, 5.2], "range_without_RPBE": [2.1, 1.7, 1.5]}}, "backward": {"rev-vdW-DF2_zero_point_change_to_the_top_eV": -0.04, "rev-vdW-DF2_prefactor_over_the_top_at_300_°C_per_s": "1.5e+13", "log10_rate_constant_per_s": {"rev-vdW-DF2": [11.0, 11.4, 11.7], "r²SCAN+rVV10": [10.9, 11.3, 11.7], "optB88-vdW": [11.2, 11.6, 11.9], "RPBE": [12.1, 12.4, 12.5], "range": [1.2, 1.1, 0.8], "range_without_RPBE": [0.3, 0.3, 0.2]}}, "from_the_gas": {"about": "Of an ideal gas that is trapped at every collision, and then either leaves or takes this step, on 15 sites a nm². It assumes a free way to where the path begins, which may be a ready hole in the layer, so the real chance may be orders of magnitude lower.", "collisions_per_site_and_s_at_10_Pa": [20000.0, 18000.0, 17000.0], "log10_chance_per_collision_if_the_way_in_is_free": {"rev-vdW-DF2": [-19.7, -16.6, -14.4], "r²SCAN+rVV10": [-19.3, -16.3, -14.2], "optB88-vdW": [-21.1, -17.8, -15.5], "RPBE": [-29.3, -24.6, -21.2], "range": [10.0, 8.3, 7.0], "range_without_RPBE": [1.8, 1.5, 1.3]}}}, "in_rev-vdW-DF2": {"apart": {"CH4*": "it lies clear of the slab", "CH3*": "C to 1 Ru", "H*": "H to 3 Ru"}, "along_the_path": {"before": {"eV_against_the_top_on_the_structures_mesh": -1.63, "parting_C1–H3_Å": 1.1, "bonded": "it lies clear of the slab"}, "top": {"eV_against_the_top_on_the_structures_mesh": 0.0, "parting_C1–H3_Å": 1.55, "bonded": "C to 1 Ru; H to 1 Ru"}, "after": {"eV_against_the_top_on_the_structures_mesh": -0.41, "parting_C1–H3_Å": 2.43, "bonded": "C to 1 Ru; H to 3 Ru"}}, "at_the_top": {"bonds_to_the_slab_Å": {"C1–Ru(s)": [2.35], "H3–Ru(s)": [1.74]}, "own_bonds_Å": {"C1–H2": 1.09, "C1–H4": 1.09, "C1–H5": 1.1}, "bader_charge_e": -0.11, "bader_charges_e": {"C1": -0.15, "H2": 0.0, "H3": -0.01, "H4": 0.02, "H5": 0.03}, "work_function_eV": {"the_layer_alone": 3.9, "with_it": 3.76}, "wavenumbers_cm-1": "930i 113 232 350 375 420 776 867 1150 1397 1428 1564 2968 3065 3080", "to_the_nearest_spectators_Å": ["H4–H(l) 1.82", "H2–H(l) 2.38", "C1–C(l) 2.52"], "structure_Å": "C1 0.00 0.00 2.43; H2 0.95 -0.21 2.93; H3 0.19 -0.94 1.21; H4 -0.75 -0.72 2.77; H5 -0.35 1.02 2.65; Ru(s) 0.33 0.42 0.14; H(l) -2.44 -1.16 2.26; H(l) 3.05 -1.15 2.32; C(l) 1.79 1.28 1.21"}}, "run_times": ["a search for a fragment's layers with the learned potential PET-MAD (104 atoms): 704 s on 16 vCPUs (AMD EPYC).", "anneals by molecular dynamics, and relaxations with a learned potential, and not DFT (92 atoms): 105 s on one shared H100.", "relaxations with a learned potential, and not DFT (92 atoms): 1 s on one shared H100.", "rev-vdW-DF2 relaxation of a slab in our DFT code, 3 runs (92 atoms): 44 to 65 s each on 16 vCPUs (AMD EPYC).", "rev-vdW-DF2 single point on a slab in our DFT code, with a search for lower electronic states, 4 runs (92 to 97 atoms): 45 to 728 s each on 16 vCPUs (AMD EPYC, Intel Xeon).", "a search for a fragment's poses with the learned potential PET-MAD (69 atoms): 65 s on 16 vCPUs (AMD EPYC).", "a search for a step's saddles with the learned potential PET-MAD, 2 runs (69 to 97 atoms): 286 to 1,655 s each on 16 vCPUs (AMD EPYC).", "a search for a fragment's poses among spectators with the learned potential PET-MAD (97 atoms): 303 s on 16 vCPUs (Intel Xeon).", "rev-vdW-DF2 search for a saddle and its ends in our DFT code, with the learned potential PET-MAD choosing the steps (97 atoms): 1,427 s on 16 vCPUs (Intel Xeon).", "r²SCAN+rVV10 single point on a slab in our DFT code, with a search for lower electronic states, 2 runs (92 to 97 atoms): 158 to 160 s each on 16 vCPUs (AMD EPYC).", "optB88-vdW single point on a slab in our DFT code, with a search for lower electronic states, 2 runs (92 to 97 atoms): 84 to 136 s each on 16 vCPUs (Intel Xeon).", "RPBE single point on a slab in our DFT code, with a search for lower electronic states, 2 runs (92 to 97 atoms): 42 to 47 s each on 16 vCPUs (AMD EPYC).", "rev-vdW-DF2 force constants of an adsorbate by finite differences in our DFT code (97 atoms): 458 s on 16 vCPUs (AMD EPYC)."]}